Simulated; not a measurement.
{"formula": "Cs2YGaI6", "space_group": "Fm-3m", "property": "effective masses", "method": {"name": "r²SCAN+rVV10 without spin–orbit coupling or phonons, as the bare bands' conductivity masses, averaged over each edge's carriers at 300 K", "program": "The DFT code and BoltzTraP2 26.3.1", "known_error": "In our tests against HSE06 with spin–orbit coupling, r²SCAN's mean masses were 8% off for the electrons of 12 semiconductors and 13% off for the holes of nine, which were mostly too light."}, "notes": ["The distance to the next band is the least at one k-point, among the states within 0.1 eV of the edge.", "Spin–orbit coupling on its heavy atoms can change the masses markedly.", "The remaining notes are on the crystal's structure and ground state.", "The gap of a halide in r²SCAN+rVV10 is typically 25 to 35% too narrow, by our tests."], "structure": {"cell": {"a": 12.218}, "sites": [["Cs", "8c", 0.25, 0.25, 0.25], ["Y", "4a", 0, 0, 0], ["Ga", "4b", 0.5, 0.5, 0.5], ["I", "24e", 0.2454, 0, 0]], "relaxed_in": "r²SCAN+rVV10", "starting_structure": "a calculated one from the Alexandria database"}, "values": {"electron_mass_mₑ": 1.0, "electron_density_of_states_mass_mₑ": 2.4, "effective_density_of_conduction_states_at_300_K_per_cm3": 9.2e+19, "conduction_bottom_at": "L", "distance_to_the_next_conduction_band_eV": 0.0, "hole_mass_mₑ": 0.59, "hole_density_of_states_mass_mₑ": 1.4, "effective_density_of_valence_states_at_300_K_per_cm3": 4e+19, "valence_top_at": "L", "distance_to_the_next_valence_band_eV": 0.93}, "ground_state": {"method": "r²SCAN+rVV10", "program": "dft", "energy_above_hull_meV_per_atom": 57, "magnetic_order": "none"}, "run_times": {"this_property": ["r²SCAN+rVV10 single point with band energies, 2 runs (10 atoms, 3×3×3 k-mesh): 11 s (bands at 10 k-points) and 23 s (bands at 22 k-points) on 4 vCPUs (Intel Xeon).", "r²SCAN+rVV10 single point with band energies, 4 runs (10 atoms, 3×3×3 k-mesh): from 11 s (bands at 167 k-points) to 33 s (bands at 320 k-points) on 16 vCPUs (Intel Xeon), summing to 91 s.", "BoltzTraP2, band interpolation and Boltzmann transport (10 atoms, 4 bands, 236 irreducible k-points): 6 s on 4 vCPUs (AMD EPYC).", "Together these used 27 vCPU-minutes."]}}